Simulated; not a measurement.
{"formula": "C12H14ClN5O4", "space_group": "P-1", "property": "relaxed structure and formation energy", "method": {"name": "r²SCAN+rVV10", "program": "dft", "known_error": "On molecular and organic crystals with hydrogen in our tests, none with a Hubbard U, it put 14 formation energies 0.1 eV per atom below their measured enthalpies, and made volumes 5% too small, on average. Its competing phases and elements may have used any of our builds. Put on one zero, their energies agreed within 0.13 meV per atom in nine of ten, but about one magnetic run in fifty ended in another state."}, "notes": ["The hull is built from a list of measured and predicted phases of these elements, in the same method. Most of those were relaxed by a learned potential and then loosely by DFT, which in a few left the potential's cell as it was.", "The formation energy leaves out zero-point energy, which matters with so much hydrogen, and in our tests those of compounds rich in N–H bonds lay 0.06 to 0.19 eV per atom below their measured enthalpies.", "The cohesive energy is relative to free atoms, and not to free molecules.", "An organic compound can lie far above the hull and still keep, since its bonds change only over high barriers.", "The groups are judged by their atoms' distances, and leave out bonds to metals.", "A label such as C1 counts that element's sites, in the structure's order.", "The formation energy is relative to graphite, H₂ molecules, O₂ molecules, N₂ molecules and Cl₂ molecules.", "Our list of phases has no other structure of this formula, so none was compared.", "In a crystal of molecules, the gap in r²SCAN+rVV10 was typically 35 to 45% narrower than by G₀W₀ in our tests."], "values": {"formation_energy_eV_per_atom": -0.297, "energy_above_hull_meV_per_atom": 235, "cohesive_energy_eV_per_atom": 4.79, "band_gap_eV": 3.03, "gap_is_direct": false, "least_direct_gap_eV": 3.13, "density_g_per_cm3": 1.66, "volume_Å3_per_atom": 9.12, "magnetic_order": "none", "covalent_groups_of_non_metals_per_formula_unit": {"C12H14ClN5O4": 1}, "dimensions_of_bonding": 0, "is_polar": false, "nearest_neighbours_Å": {"H–N": 1.01, "C–H": 1.08, "C–O": 1.21, "C–N": 1.31, "C–Cl": 1.73}, "neighbours": {"C1 and C6": "3 H at 1.09 Å and 1 O at 1.45 Å", "C2": "1 H at 1.08 Å and 2 N at 1.31 and 1.38 Å (N–C–N 114°)", "C3 and C10": "2 O at 1.21 to 1.33 Å (124 to 125° apart) and 1 C at 1.52 Å", "C4": "3 N (1 at 1.34, 1 at 1.35 and 1 at 1.36 Å)", "C5": "2 H at 1.09 Å (108° apart), 1 N at 1.46 Å and 1 C at 1.52 Å (N–C–C 112°)", "C7": "1 N at 1.38 Å and 2 C at 1.39 and 1.41 Å", "C8": "1 N at 1.31 Å, 1 C at 1.39 Å (N–C–C 122°) and 1 Cl at 1.73 Å", "C9": "2 N at 1.33 and 1.37 Å and 1 C at 1.41 Å", "C11": "1 H at 1.09 Å and 3 C (2 at 1.52 and 1 at 1.53 Å)", "C12": "2 H at 1.09 Å (107° apart) and 2 C at 1.52 and 1.53 Å (C–C–C 114°)", "H1, H2, H4, H6, H7, H8, H9, H10, H11, H12, H13 and H14": "1 C at 1.08 to 1.09 Å", "H3": "1 N at 1.01 Å, facing 1 O at 2.03 Å (N–H···O 164°)", "H5": "1 N at 1.02 Å, facing 1 N at 2.03 Å (N–H···N 174°)", "O1 and O3": "1 C at 1.21 Å", "O2 and O4": "2 C at 1.33 to 1.45 Å (115 to 116° apart)", "N1": "2 H at 1.01 and 1.02 Å (120° apart) and 1 C at 1.34 Å", "N2, N3 and N5": "2 C at 1.31 to 1.38 Å (104 to 118° apart)", "N4": "3 C (1 at 1.37, 1 at 1.38 and 1 at 1.46 Å)", "Cl": "1 C at 1.73 Å"}, "lowest_mixture_of_other_formulas": [{"formula": "NH4CH2O2N", "space_group": "Ibam", "share_of_atoms": 0.382, "formation_energy_eV_per_atom": -0.731, "structure_is_from": "the Materials Project"}, {"formula": "C", "share_of_atoms": 0.285}, {"formula": "NH4Cl", "space_group": "P-43m", "share_of_atoms": 0.167, "formation_energy_eV_per_atom": -0.706, "structure_is_from": "the Materials Project"}, {"formula": "NH4HCO3", "space_group": "Pccn", "share_of_atoms": 0.139, "formation_energy_eV_per_atom": -0.965, "structure_is_from": "the Materials Project"}, {"formula": "N2", "space_group": "P4_2/mnm", "share_of_atoms": 0.028, "formation_energy_eV_per_atom": -0.047, "structure_is_from": "the Materials Project"}], "energy_above_that_mixture_meV_per_atom": 235}, "structure": {"cell": {"a": 5.128, "b": 10.78, "c": 12.704, "alpha": 73.11, "beta": 87.52, "gamma": 77.88}, "sites": [["C", "2i", -0.0121, 0.1479, 0.4143], ["C", "2i", 0.1298, 0.3885, 0.7408], ["C", "2i", 0.2195, 0.0273, 0.2996], ["C", "2i", 0.2371, 0.6398, 0.0297], ["C", "2i", 0.2363, 0.1497, 0.8607], ["C", "2i", 0.3407, 0.3729, 0.4872], ["C", "2i", 0.4044, 0.4729, 0.8027], ["C", "2i", 0.4307, 0.456, 0.1673], ["C", "2i", 0.4434, 0.3397, 0.8675], ["C", "2i", 0.4631, 0.7998, 0.3586], ["C", "2i", 0.4793, 0.9371, 0.284], ["C", "2i", 0.4846, 0.0562, 0.8377], ["H", "2i", -0.025, 0.3709, 0.6951], ["H", "2i", 0.0423, 0.7561, 0.6479], ["H", "2i", 0.0494, 0.7784, 0.8946], ["H", "2i", 0.0237, 0.158, 0.4947], ["H", "2i", 0.0496, 0.3748, 0.0685], ["H", "2i", 0.061, 0.1443, 0.8178], ["H", "2i", 0.1834, 0.8973, 0.5851], ["H", "2i", 0.1771, 0.3882, 0.4301], ["H", "2i", 0.198, 0.1234, 0.9488], ["H", "2i", 0.3057, 0.4474, 0.5315], ["H", "2i", 0.3392, 0.924, 0.1303], ["H", "2i", 0.3563, 0.0315, 0.6863], ["H", "2i", 0.4691, 0.9547, 0.8825], ["H", "2i", 0.471, 0.6261, 0.5559], ["O", "2i", 0.0262, 0.0598, 0.2386], ["O", "2i", 0.228, 0.0625, 0.3912], ["O", "2i", 0.2934, 0.7399, 0.3502], ["O", "2i", 0.3455, 0.2436, 0.5641], ["N", "2i", 0.0507, 0.689, 0.9492], ["N", "2i", 0.2072, 0.5009, 0.7239], ["N", "2i", 0.2564, 0.5093, 0.0859], ["N", "2i", 0.2648, 0.2872, 0.8257], ["N", "2i", 0.3832, 0.7209, 0.05], ["Cl", "2i", 0.4481, 0.2906, 0.2374]], "relaxed_in": "r²SCAN+rVV10", "before_relaxation": {"source": "a measured one from the Crystallography Open Database", "space_group": "P-1", "cell": {"a": 5.246, "b": 11.108, "c": 13.106, "alpha": 73.33, "beta": 88.62, "gamma": 79.03}, "sites": [["C", "2i", 0.008, 0.1412, 0.4027], ["C", "2i", 0.1379, 0.3867, 0.7431], ["C", "2i", 0.229, 0.0259, 0.2902], ["C", "2i", 0.2395, 0.6356, 0.0342], ["C", "2i", 0.2469, 0.1541, 0.8587], ["C", "2i", 0.3566, 0.3616, 0.4957], ["C", "2i", 0.406, 0.47, 0.8044], ["C", "2i", 0.4354, 0.4589, 0.1659], ["C", "2i", 0.448, 0.3418, 0.8649], ["C", "2i", 0.4555, 0.8046, 0.353], ["C", "2i", 0.4777, 0.9358, 0.278], ["C", "2i", 0.4856, 0.0631, 0.8383], ["H", "2i", 0.0053, 0.3753, 0.703], ["H", "2i", 0.0191, 0.779, 0.6527], ["H", "2i", 0.0307, 0.7624, 0.92], ["H", "2i", 0.0332, 0.1565, 0.4699], ["H", "2i", 0.0356, 0.3669, 0.0593], ["H", "2i", 0.0974, 0.1444, 0.8217], ["H", "2i", 0.141, 0.898, 0.5946], ["H", "2i", 0.2121, 0.3823, 0.4461], ["H", "2i", 0.2143, 0.1305, 0.9343], ["H", "2i", 0.343, 0.4262, 0.532], ["H", "2i", 0.3616, 0.9154, 0.1364], ["H", "2i", 0.3745, 0.0361, 0.6977], ["H", "2i", 0.4752, 0.9768, 0.8802], ["H", "2i", 0.4843, 0.6421, 0.542], ["O", "2i", 0.0465, 0.0625, 0.2278], ["O", "2i", 0.237, 0.0565, 0.3809], ["O", "2i", 0.2858, 0.7488, 0.346], ["O", "2i", 0.3552, 0.238, 0.573], ["N", "2i", 0.0561, 0.6827, 0.9555], ["N", "2i", 0.2087, 0.4969, 0.7271], ["N", "2i", 0.2608, 0.5088, 0.0868], ["N", "2i", 0.2738, 0.2885, 0.8237], ["N", "2i", 0.3789, 0.7168, 0.0548], ["Cl", "2i", 0.4562, 0.298, 0.232]]}}, "measured": ["Measured at 291 K: a = 5.246 Å, b = 11.108 Å, c = 13.106 Å, α = 73.33°, β = 88.62° and γ = 79.03° (Liu et al., Acta Crystallographica E, 2007; COD 2212745). The relaxed volume is 8.5% smaller. In the measured cell, the relaxed fractional coordinates put every atom but H within 0.21 Å of its measured place, and every H within 0.36 Å. A measured place of H is often rough, above all where it was found with X-rays, which hardly see H and put it too near the atom that it is bonded to."], "notes_on_the_results": {"notes": ["DFT reaches this structure both by itself and after a learned potential has taken the relaxation's first steps. No distortion of lower symmetry was looked for, except any that an order of spins or orbitals brings, so the crystal may be unstable against one.", "Its volume ends 8% smaller than in the measured structure from which it began. The calculation leaves out thermal and zero-point expansion.", "The strongest bonds, judged by their lengths, form separate C₁₂H₁₄O₄N₅Cl groups, and the shortest contact between those is H–O at 2.03 Å. Between atoms other than H it is O–N at 3.01 Å.", "No moments survive from a start with parallel spins.", "The band gap is indirect, from the zone-boundary point k = (0, 0, 0.5) to the zone-boundary point k = (0.5, 0, 0). The least direct gap lies at a point near k = (0.28, −0.03, 0.11). Here k is in the reciprocal axes of the conventional cell."]}, "run_times": {"relaxation_and_ground_state": ["The learned potential PET-MAD, first guess at the structure, which DFT may not use (72 atoms): 71 s on 4 vCPUs (AMD EPYC).", "r²SCAN+rVV10 single point, 2 runs (72 atoms, 16 k-points, spin-polarised): 10 to 36 s each on 16 vCPUs.", "r²SCAN+rVV10 relaxation, 3 runs (72 atoms): from 19 s (12 k-points, 13 steps) to 34 s (16 k-points, 16 steps) on 16 vCPUs (AMD EPYC), summing to 81 s.", "r²SCAN+rVV10 single point with band energies, 3 runs (72 atoms, 16 k-points): from 21 s (bands at 15 k-points) to 49 s (bands at 59 k-points) on 16 vCPUs, summing to 92 s.", "Together these used 63 vCPU-minutes."]}}